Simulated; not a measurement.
{"formula": "Ga3AlN4", "space_group": "Cm", "property": "point defect", "of": {"defect": "C on N's site", "site": ["N", "2a", 0.4379, 0, 0.7712]}, "method": {"name": "HSE06 supercell at one k-point, with the atoms held where r²SCAN left them after a search in PBEsol, and corrected for its size", "program": "VASP 6.6.1, with our DFT code for the band gap and the permittivities, and pydefect 0.10.1 for the correction", "known_error": "Only two deep acceptors' levels were checked, which were 0.06 and 0.13 eV deeper than measured."}, "notes": ["Each charge's spin was chosen in PBEsol, at a k-point that splits degenerate levels, so a higher one may be the true one. Only the nearest neighbours are listed, so longer bonds may be left out.", "The remaining notes are on the crystal's structure and ground state.", "The gap in r²SCAN is typically 20 to 30% too narrow, by our tests."], "caution": "Some of these results are doubtful; see the notes after them.", "values": {"host_band_gap_eV": 3.73, "stable_charges": [1, 0, -1], "transition_levels": [{"charges": "+1/0", "above_valence_band_eV": 0.33, "below_conduction_band_eV": 3.4}, {"charges": "0/-1", "above_valence_band_eV": 1.06, "below_conduction_band_eV": 2.67}]}, "structure": {"cell": {"a": 11.647, "b": 3.164, "c": 5.477, "beta": 118.05}, "sites": [["Ga", "2a", 0, 0, 0], ["Ga", "2a", 0.2487, 0, 0.5817], ["Ga", "2a", 0.498, 0, 0.4964], ["Al", "2a", 0.7482, 0, 0.0808], ["N", "2a", 0.1908, 0, 0.1837], ["N", "2a", 0.4379, 0, 0.7712], ["N", "2a", 0.6879, 0, 0.6937], ["N", "2a", 0.9332, 0, 0.2651]], "relaxed_in": "r²SCAN", "starting_structure": "an ordered model of a disordered alloy, made by putting other elements into a structure from the Materials Project or the Crystallography Open Database and relaxing it with the learned potential PET-OMat"}, "ground_state": {"method": "r²SCAN", "program": "our DFT code", "energy_above_hull_meV_per_atom": 4, "magnetic_order": "none"}, "notes_on_the_results": {"notes": ["Charges from +1 to −1 were calculated, in a supercell of 72 atoms whose images lie 9.5 Å apart. There, at one mean-value k-point, away from Γ, VASP relaxed nine defect structures with PBEsol, and then, with r²SCAN, the best at each charge that the defect held. A relaxation stops, often at its first step in the second functional, once it is predicted to gain under 4 meV more in the first or 8 meV in the second, and that gain is counted. One that runs out of steps may have up to 50 meV left. The size correction (after Kumagai and Oba) uses a static permittivity of 9.0 to 10.1 by axis. Of three sites it is on the one that is lowest at a charge of −1, by 0.20 and 0.36 eV in PBEsol. Its other charges were started only there, and on another site its levels may differ. Of the four sites that N has, only three were calculated.", "VASP then ran HSE06 on four of the defect's structures and on the perfect cell, with the atoms held. Those are the states that were stable in r²SCAN or might become so, and the hybrid hasn't tested any other charge. The valence-band top is the perfect cell's highest level, moved by r²SCAN's step from its k-point to the true top, and the gap of 3.7 eV is HSE06's by our DFT code.", "As the Fermi level rises through the gap, the defect's charge goes from +1 to 0, then −1. (+1/0) lies 0.33 eV above the valence-band top and 3.40 eV below the conduction-band bottom. (0/−1) lies 1.06 eV above the valence-band top and 2.67 eV below the conduction-band bottom.", "Counting from the valence-band top, the study from r²SCAN's energies, in the same gap, has (+1/0) at 0.59 eV; (0/−1) at 1.22 eV.", "At a charge of −1, it has 4 Ga at 1.92 Å, where N had 4 Ga at 1.94 Å. At a charge of 0, with one unpaired electron and 38% of the atoms' spin on one C, it has 4 Ga at 1.95 to 1.98 Å, where N had 4 Ga at 1.94 Å. At a charge of +1, with two unpaired electrons and 35% of the atoms' spin on one C, it has 4 Ga at 1.97 to 2.01 Å, where N had 4 Ga at 1.94 Å.", "At a charge of +1, HSE06 leaves a force of 0.7 eV/Å, net of any in the perfect cell, on an atom, so that state might gain up to some tenths of an eV by relaxing.", "HSE06 often makes so wide a gap too narrow, by a few tenths of an eV or, in the widest, by over 2 eV, so levels may lie further from one edge or both than is given, and one just inside the true gap may be missed.", "Another form of this crystal is 1 meV per atom lower, so this one may be unstable to a distortion that this supercell can't hold."]}, "run_times": {"this_property": ["Our DFT code, r²SCAN single point (8 atoms, 120 k-points): 7 s on 4 vCPUs (AMD EPYC).", "Our DFT code, HSE06 single point (8 atoms, 135 k-points): 28 s on 16 vCPUs (AMD EPYC).", "Our DFT code, r²SCAN single point with band energies (8 atoms, 243 k-points, bands at 4 k-points): 7 s on 4 vCPUs (AMD EPYC).", "Our DFT code, r²SCAN DFPT Γ-point phonons, permittivity and Born charges with their ground state (8 atoms, 200 k-points, further k-points of its own for the field's response): 19 s on 16 vCPUs (AMD EPYC).", "pydefect, finite-size charge corrections, 15 runs: 2 to 3 s each on 4 vCPUs, summing to 36 s.", "Its runs, timed or not, include those on the perfect crystal, and the semilocal search for the defect's structures."]}}